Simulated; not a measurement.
{"formula": "Ca2PdSn6", "space_group": "Amm2", "property": "Mössbauer parameters", "of": {"nucleus": "119Sn"}, "method": {"name": "r²SCAN", "program": "dft", "known_error": "In our tests its isomer shifts missed 27 measured ones by 0.12 mm/s on average, and its splittings were typically a quarter off, and too large for tin(II)."}, "notes": ["The parameters are for atoms at rest. Velocities are for the γ ray of 23.87 keV. The splitting has the sign of eQVzz, for the excited level's tabulated quadrupole moment Q of −132 mb (Stone, IAEA, INDC(NDS)-0833, 2021). A site's number counts its element's sites in the structure's order.", "The isomer shift is against CaSnO₃ or SnO₂, from the density at the nucleus by a straight line that is fitted to the measured shifts of 27 sites. How well it ranks similar crystals hasn't been tested.", "Spin–orbit coupling is left out, which can move the gradients at and beside Sn. In our tests it moved some heavy elements' by next to nothing, and Bi's in Bi₂Se₃ by over half.", "The remaining notes are on the crystal's structure and ground state.", "r²SCAN puts grey tin, the reference for Sn, about 0.1 eV per atom too far below white tin, the metal (against the real difference in Mehl et al., arXiv:2010.07168). So a metal's formation energy can be about 0.1 eV too high for each Sn atom, as our fit to measured intermetallics also finds, with a wide scatter. That changes its energy above the hull only where elemental Sn is a competing phase."], "values": {"sites": {"Sn1": {"isomer_shift_mm_per_s": 2.04, "quadrupole_splitting_mm_per_s": -1.11, "Vzz_1e21_V_per_m2": 12.4, "asymmetry": 0.72, "Vzz_axis": "along b"}, "Sn2": {"isomer_shift_mm_per_s": 2.37, "quadrupole_splitting_mm_per_s": 0.74, "Vzz_1e21_V_per_m2": -8.64, "asymmetry": 0.48, "Vzz_axis": "along c (towards a neighbouring Sn)"}, "Sn3": {"isomer_shift_mm_per_s": 2.07, "quadrupole_splitting_mm_per_s": -1.05, "Vzz_1e21_V_per_m2": 11.9, "asymmetry": 0.66, "Vzz_axis": "along a"}, "Sn4": {"isomer_shift_mm_per_s": 2.35, "quadrupole_splitting_mm_per_s": 0.73, "Vzz_1e21_V_per_m2": -8.12, "asymmetry": 0.75, "Vzz_axis": "along c (towards a neighbouring Sn)"}, "Sn5": {"isomer_shift_mm_per_s": 1.89, "quadrupole_splitting_mm_per_s": 0.47, "Vzz_1e21_V_per_m2": -5.57, "asymmetry": 0.39, "Vzz_axis": "along c (towards a neighbouring Pd)"}, "Sn6": {"isomer_shift_mm_per_s": 2.25, "quadrupole_splitting_mm_per_s": 0.62, "Vzz_1e21_V_per_m2": -7.53, "asymmetry": 0.01, "Vzz_axis": "along a"}}, "mean_isomer_shift_mm_per_s": 2.16}, "structure": {"cell": {"a": 4.49, "b": 4.427, "c": 24.456}, "sites": [["Ca", "2a", 0, 0, 0], ["Ca", "2a", 0, 0, 0.3375], ["Pd", "2b", 0.5, 0, 0.5539], ["Sn", "2a", 0, 0, 0.6136], ["Sn", "2a", 0, 0, 0.7316], ["Sn", "2b", 0.5, 0, 0.115], ["Sn", "2b", 0.5, 0, 0.2332], ["Sn", "2b", 0.5, 0, 0.4475], ["Sn", "2b", 0.5, 0, 0.8746]], "relaxed_in": "r²SCAN", "starting_structure": "a calculated one from the Alexandria database"}, "ground_state": {"method": "r²SCAN", "program": "dft", "energy_above_hull_meV_per_atom": 50, "magnetic_order": "none"}, "notes_on_the_results": {"notes": ["By Löwdin's projections, Sn1's valence shell holds 1.43 s and 2.67 p electrons, of which the p orbital along the axis of Vzz holds 0.83 electrons, and the two across it 0.92 each on average; Sn2's valence shell holds 1.52 s and 2.55 p electrons, of which the p orbital along the axis of Vzz holds 0.91 electrons, and the two across it 0.82 each on average; Sn3's valence shell holds 1.43 s and 2.64 p electrons, of which the p orbital along the axis of Vzz holds 0.82 electrons, and the two across it 0.91 each on average. These counts move charge from anions to cations, so they compare only between sites with like neighbours, and to about 0.03 electron. In our tests an imbalance of under 0.2 electron followed the gradient poorly. In a few test crystals an s electron was worth about +3.6 mm/s of shift, and a p electron −0.4."]}, "run_times": {"this_property": ["r²SCAN single point with electric field gradients, 2 runs (9 atoms): 20 s (800 k-points) and 38 s (1,800 k-points) on 16 vCPUs (AMD EPYC).", "r²SCAN single point (9 atoms, 432 k-points): 66 s on 4 vCPUs (AMD EPYC).", "Together these used 20 vCPU-minutes."]}}